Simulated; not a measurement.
{"formula": "Cs3Nb2AsSe11", "space_group": "Cc", "property": "the band gap in LAK, TASK, mTASK or HLE17, semilocal stand-ins for a hybrid", "method": {"name": "a meta-GGA made for gaps, starting from the crystal as relaxed in r²SCAN+rVV10", "program": "VASP 6.6.1", "settings": {"functional": "mTASK"}, "run_in": "mTASK", "in_general": "Each meta-GGA is self-consistent on the ground state's structure and magnetic order, without spin–orbit coupling. Against measured gaps, our mean signed errors for s–p semiconductors and for insulators over 4.5 eV were: TASK +0.1 and −0.5 eV, mTASK +0.4 and +0.5, LAK −0.2 and −2.4, HLE17 −0.3 and −1.7, and r²SCAN −0.6 and −2.5. All were low for oxides with empty d shells, and TASK averaged −0.7 in oxides and fluorides. VASP gives the levels, and our own scripts find the band edges. Any check in GPAW calls Libxc through a wrapper of our own for LAK and HLE17, and makes some of its PAW files afresh."}, "structure": {"cell": {"a": 15.275, "b": 13.748, "c": 10.223, "beta": 98.51}, "sites": [["Cs", "4a", 0, 0.0682, 0], ["Cs", "4a", 0.1064, 0.4217, 0.7595], ["Cs", "4a", 0.2501, 0.0761, 0.6695], ["Nb", "4a", 0.1967, 0.2325, 0.2742], ["Nb", "4a", 0.3784, 0.2998, 0.0877], ["As", "4a", 0.4628, 0.1658, 0.8279], ["Se", "4a", 0.0268, 0.1659, 0.6712], ["Se", "4a", 0.0874, 0.31, 0.0856], ["Se", "4a", 0.1132, 0.3379, 0.4324], ["Se", "4a", 0.1305, 0.0868, 0.3299], ["Se", "4a", 0.2024, 0.2122, 0.0195], ["Se", "4a", 0.2929, 0.4608, 0.029], ["Se", "4a", 0.3005, 0.4055, 0.2478], ["Se", "4a", 0.3229, 0.2586, 0.4736], ["Se", "4a", 0.3638, 0.1716, 0.2918], ["Se", "4a", 0.3907, 0.1115, 0.013], ["Se", "4a", 0.3954, 0.3221, 0.8352]], "relaxed_in": "r²SCAN+rVV10", "starting_structure": "a measured one from the Crystallography Open Database"}, "values": {"band_gap_in_mTASK_in_eV": 1.92, "excess_of_the_least_direct_gap_over_the_band_gap_in_mTASK_in_eV": 0.05}, "notes_on_the_results": {"notes": ["Band gap in mTASK, by VASP, on the structure that r²SCAN+rVV10 gave: 1.92 eV, indirect, from Γ to a point near k = (0.84, 0, −0.52). The least direct gap is 1.97 eV, at Γ. Here k is in the reciprocal axes of the conventional cell.", "Band gap in r²SCAN+rVV10 itself, by our DFT code in the ground state: 1.41 eV, indirect, from Γ to a point near k = (0.89, 0, −0.56)."]}, "run_times": {"this_calculation": ["VASP, mTASK ground state and band-edge search (34 atoms, 12 k-points): 26 min on 16 vCPUs (Intel Xeon)."]}}